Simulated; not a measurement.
{"formula": "TaRu3", "space_group": "R-3m", "property": "surface energy and work function", "of": {"face": "(1 0 -1 1)", "termination": "half a plane of Ru, with 2 Ru at 1.03 Å and TaRu at 1.29 Å beneath it as cut"}, "method": {"name": "r²SCAN on a slab", "program": "dft", "known_error": "In our r²SCAN tests, work functions were 0.2 eV too low on average and up to 0.7 (37 faces of 16 crystals), and five elements' mean surface energies within 21% of measurement; compounds' are untested."}, "notes": ["The surface stress is rough: in our test on one face of a metal, it went from 0.8 to 1.9 N/m with the mesh and the thickness.", "The cut leaves half of one plane on each side, and a face that ends in a whole plane can have very different values.", "The cut breaks 32.0 Ru–Ru (2.68 to 2.76 Å) and 21.3 Ta–Ru (2.67 to 2.76 Å) bonds per nm², for the two new faces together.", "The slab is bare and stoichiometric. A learned potential (PET-OMat) chose its cut and starting positions, from which r²SCAN relaxed it. A reconstruction may have been missed, and no other thickness was tried.", "The values leave out spin–orbit coupling."], "structure": {"cell": {"a": 5.517, "c": 19.825}, "sites": [["Ta", "3a", 0, 0, 0], ["Ta", "6c", 0, 0, 0.2252], ["Ru", "9e", 0.5, 0, 0], ["Ru", "18h", 0.1665, 0.8335, 0.1124]], "relaxed_in": "r²SCAN", "starting_structure": "a calculated one from the Alexandria database", "slab": {"atoms": 72, "thickness_A": 13.9, "surface_cell": {"a": 5.52, "b": 13.6, "gamma": 90.0}}}, "values": {"surface_energy_J_per_m2": 2.82, "work_function_eV": 4.56, "tensile_surface_stress_averaged_over_directions_N_per_m": 3.0, "outer_atoms_move_out_from_slab_middle_A": {"Ru": -0.17}}, "ground_state": {"method": "r²SCAN", "program": "dft", "energy_above_hull_meV_per_atom": 67, "magnetic_order": "none"}, "notes_on_the_results": {"notes": ["Another cut of this face gives 2.84 J/m², as the mean of its two sides."]}, "run_times": {"this_property": ["The learned potential PET-OMat, first guess at the structure, which DFT may not use (12 atoms): 8 s on 4 vCPUs (AMD EPYC).", "The learned potential PET-OMat, screening and relaxations of candidate slabs, 3 runs (at most 112 atoms): from 60 s (1 face) to 3.0 min (13 faces) on 16 vCPUs (AMD EPYC), summing to 5.1 min.", "r²SCAN relaxation in a fixed cell, 4 runs (cell with vacuum): from 28 s (24 atoms, 49 k-points, 6 steps) to 4.5 min (72 atoms, 21 k-points, 9 steps) on 16 vCPUs, summing to 7.7 min.", "r²SCAN single point, 8 runs: from 14 s (12 atoms, 10×10×10 k-mesh) to 2.5 min (72 atoms, 40 k-points, cell with vacuum) on 16 vCPUs, summing to 11 min.", "Together these used 6.2 vCPU-hours.", "These runs were for 4 cuts of its faces together."]}}